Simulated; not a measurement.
{"formula": "GaP", "space_group": "F-43m", "property": "a calculation that gave no result", "of": {"calculation": "a search for hops corrected by DFT", "settings": {"ion": "P", "by": "interstitial", "charge": 0, "directions": 1}}, "method": {"name": "a search for hops corrected by DFT, for the crystal as relaxed in r²SCAN", "program": "UPET 0.3.1, and the DFT code"}, "notes": ["The remaining notes are on the crystal's structure and ground state.", "The gap in r²SCAN is typically 20 to 30% too narrow, by our tests."], "structure": {"cell": {"a": 5.451}, "sites": [["Ga", "4a", 0, 0, 0], ["P", "4c", 0.25, 0.25, 0.25]], "relaxed_in": "r²SCAN", "starting_structure": "a measured one from the Crystallography Open Database"}, "ground_state": {"method": "r²SCAN", "program": "dft", "energy_above_hull_meV_per_atom": 0, "magnetic_order": "none"}, "notes_on_the_results": {"notes": ["No barrier is given for interstitial P in a neutral cell, since DFT didn't settle the saddle in 10 steps from the learned potential's structure. The search ran in the learned potential PET-MAD, in a supercell of 54 atoms that repeats every 11.6 Å, with the crystal's lattice held. The supercell is neutral, but its interstitial may pass charge to the crystal's bands, and a real one may be charged. As the potential relaxes it in this supercell, without DFT, the interstitial can rest in several forms. Form A is a pair of P atoms 2.11 Å apart that share one P site. Form B, which is 0.03 eV higher, is at (0.21, 0.39, 0.61), with 1 Ga at 2.19 Å and 2 P at 2.20 Å. In r²SCAN, form A is the lowest, and form B is 0.17 eV higher. Energies are counted from the interstitial's lowest form, and the potential's values, in the same supercell, are in brackets. Those, and the lengths of the hops, come from structures that the potential relaxed and DFT didn't. The interstitial's hop calculated in r²SCAN is one from form A to form B, in which 2 atoms move together, by 1.36 and 1.12 Å, with its saddle at 1.58 eV (0.37). DFT's steps broke off before they had settled the saddle at 1.58 eV, so that energy is only the last step's, and is no result. The potential's own energies, on structures that it relaxed and DFT didn't, give 0.37 eV in this supercell. Taken as they stand, DFT's give a path along ⟨110⟩ at 1.58 eV. That figure comes from a run that broke down, so it is no result. The potential's own figures are also in doubt, since the search failed to reach the saddle of a hop that may decide the barrier. Within one search, any second potential only recalculates the energies, with no atom moved, and its figures aren't given here."]}, "run_times": {"this_calculation": ["The learned potential PET-MAD, relaxations and nudged elastic bands for an interstitial's hops (55 atoms, at least 7 paths, minima and saddles relaxed again with 325 atoms): 15 min on 16 vCPUs (AMD EPYC).", "The learned potential PET-MAD, finite-difference Hessian to precondition DFT's steps, 3 runs (55 atoms): 42 to 44 s each on 4 vCPUs (AMD EPYC), summing to 2.1 min.", "r²SCAN single point, 21 runs (55 atoms, 1 k-point, spin-polarised): 89 s to 3.9 min each on 4 vCPUs (Intel Xeon), summing to 43 min.", "Together these used 7.0 vCPU-hours."]}}